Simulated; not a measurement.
{"formula": "Ti3AlC2", "space_group": "P6_3/mmc", "property": "relaxed structure and formation energy", "method": {"name": "r²SCAN", "program": "dft", "known_error": "On alloys and other crystals with few anions or none in our tests, it missed measured formation enthalpies by 0.05 eV per atom and volumes by 1.5% on average. Its competing phases and elements may have used one too. Put on one zero, their energies agreed within 0.13 meV per atom in nine of ten, but about one magnetic run in fifty ended in another state."}, "notes": ["A learned potential took the relaxation's first steps, and DFT finished it. No distortion of lower symmetry was looked for, except any that an order of spins or orbitals brings, so the crystal may be unstable against one.", "The hull is built from a list of measured and predicted phases of these elements, in the same method. Most of those were relaxed by a learned potential and then loosely by DFT, which in a few left the potential's cell as it was.", "In our tests the cohesive energies of 22 transition metals missed by 0.4 eV per atom on average, and a compound carries its elements' errors in proportion.", "The states at the Fermi level are averaged over about 0.1 eV.", "A label such as Ti1 counts that element's sites, in the structure's order.", "The formation energy is relative to ω-Ti (lower in r²SCAN than its usual form), fcc Al and graphite.", "Our list of phases has no other structure of this formula, so none was compared."], "structure": {"cell": {"a": 3.069, "c": 18.631}, "sites": [["Ti", "2a", 0, 0, 0], ["Ti", "4f", "1/3", "2/3", 0.1271], ["Al", "2b", 0, 0, 0.25], ["C", "4f", "1/3", "2/3", 0.5694]], "relaxed_in": "r²SCAN", "before_relaxation": {"source": "a calculated one from the Materials Project", "space_group": "P6_3/mmc", "cell": {"a": 3.072, "c": 18.624}, "sites": [["Ti", "2a", 0, 0, 0], ["Ti", "4f", "1/3", "2/3", 0.1274], ["Al", "2b", 0, 0, 0.25], ["C", "4f", "1/3", "2/3", 0.5695]]}}, "values": {"formation_energy_eV_per_atom": -0.883, "energy_above_hull_meV_per_atom": 0, "cohesive_energy_eV_per_atom": 6.36, "band_gap_eV": 0.0, "states_at_fermi_level_per_eV_per_atom": 0.28, "unenhanced_sommerfeld_coefficient_mJ_per_K2_per_mol_of_atoms": 0.66, "density_g_per_cm3": 4.25, "volume_Å3_per_atom": 12.67, "magnetic_order": "none", "dimensions_of_bonding": 3, "is_polar": false, "nearest_neighbours_Å": {"Ti–C": 2.07, "Ti–Al": 2.9}, "neighbours": {"Ti1": "6 C at 2.19 Å and 12 Ti (6 at 2.96 and 6 at 3.07 Å) [TiC₆ octahedron]", "Ti2": "3 C at 2.07 Å, 3 Al at 2.90 Å and 9 Ti (3 at 2.96 and 6 at 3.07 Å)", "Al": "6 Ti at 2.90 Å and 6 Al at 3.07 Å [anticuboctahedron]", "C": "6 Ti (3 at 2.07 and 3 at 2.19 Å) [CTi₆ octahedron, angles 88 to 96°]"}, "lowest_mixture_of_other_formulas": [{"formula": "Ti5Al2C3", "space_group": "R-3m", "share_of_atoms": 0.556, "formation_energy_eV_per_atom": -0.846, "structure_is_from": "the Materials Project"}, {"formula": "Ti4AlC3", "space_group": "P6_3/mmc", "share_of_atoms": 0.444, "formation_energy_eV_per_atom": -0.909, "structure_is_from": "OQMD"}], "energy_above_that_mixture_meV_per_atom": -9}, "measured": ["The measured bulk modulus is 165 GPa, for a composition of Ti₃Al₁.₁C₁.₈, at room temperature, by pulse-echo ultrasound (quoted by Ganguly, thesis, 2006).", "The measured hardness is about 3.5 GPa, a Vickers hardness, on a polycrystal of Ti₃Al₁.₁C₁.₈ (Tzenov and Barsoum, Journal of the American Ceramic Society, 2000).", "The measured longitudinal speed of sound is 8.88 km/s, for a composition of Ti₃Al₁.₁C₁.₈, at room temperature, by pulse-echo ultrasound (quoted by Ganguly, thesis, 2006).", "The measured transverse speed of sound is 5.44 km/s, for a composition of Ti₃Al₁.₁C₁.₈, at room temperature, by pulse-echo ultrasound (quoted by Ganguly, thesis, 2006).", "The measured Debye temperature is 758 K, for a composition of Ti₃Al₁.₁C₁.₈, from the speeds of sound (quoted by Ganguly, thesis, 2006).", "The measured highest Raman-active phonon that isn't an LO mode is 663 cm⁻¹, by Raman scattering (quoted by Hu et al., Physical Chemistry Chemical Physics, 2015).", "The measured resistivity is 35 μΩ cm, at room temperature, on a polycrystal of Ti₃Al₁.₁C₁.₈ (Tzenov and Barsoum, Journal of the American Ceramic Society, 2000).", "Measured: Sommerfeld coefficient 0.75 mJ/(K²·mol of atoms) (MAX phase, low-temperature heat capacity).", "Measured: band gap 0 eV (MAX phase, a metal, no gap).", "Measured: density 4.21 g/cm³.", "Measured: density 4.2 g/cm³ (312 MAX phase)."], "notes_on_the_results": {"notes": ["Through its 6 C, Ti1 shares edges with 12 Ti, and corners with 6 Ti (Ti–C–Ti 175°). Through its 3 C, Ti2 shares edges with 3 Ti, and corners with 9 Ti (Ti–C–Ti 96 to 175°). That count leaves out Al.", "The relaxed crystal is itself among the listed phases, one from the Materials Project, and the Materials Project or the COD lists a sample in its space group.", "No lower state came from starting with parallel spins.", "Its electrons could fill whole bands, but these overlap the next by at least 1.89 eV."]}, "run_times": {"relaxation_and_ground_state": ["r²SCAN single point, 5 runs (12 atoms): from 11 s (288 k-points, light settings) to 18 s (128 k-points, spin-polarised) on 4 vCPUs (Intel Xeon), summing to 78 s.", "r²SCAN relaxation (12 atoms, 288 k-points, 5 steps): 5 s on 16 vCPUs (AMD EPYC).", "r²SCAN single point with band energies (12 atoms, 507 k-points, bands at 153 k-points): 7 s on 16 vCPUs (AMD EPYC).", "Together these used 8.4 vCPU-minutes."]}}